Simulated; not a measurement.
{"formula": "CoCu14Al", "space_group": "Amm2", "property": "relaxed structure and formation energy", "method": {"name": "r²SCAN", "program": "dft", "known_error": "On magnetic metals in our tests, it missed measured formation enthalpies by 0.08 eV per atom and volumes by 2% on average. Its competing phases and elements may have used any of our builds. Put on one zero, their energies agreed within 0.13 meV per atom in nine of ten, but about one magnetic run in fifty ended in another state."}, "notes": ["A learned potential took the relaxation's first steps, and DFT finished it. No distortion of lower symmetry was looked for, except any that an order of spins or orbitals brings, so the crystal may be unstable against one.", "The hull is built from a list of measured and predicted phases of these elements, in the same method. Most of those were relaxed by a learned potential and then loosely by DFT, which in a few left the potential's cell as it was.", "In our tests the cohesive energies of 22 transition metals missed by 0.4 eV per atom on average, and a compound carries its elements' errors in proportion.", "The states at the Fermi level are averaged over about 0.1 eV.", "A label such as Cu1 counts that element's sites, in the structure's order.", "The formation energy is relative to ferromagnetic fcc Co (lower in r²SCAN than its usual form), fcc Cu and fcc Al.", "Our list of phases has no other structure of this formula, so none was compared.", "r²SCAN puts the magnetic metals Cr, Fe and Co too low in energy beside many of their compounds, so one that has been made can seem unstable, most of all where that element is among its competing phases. In our tests, the formation energies of CoSb, Co₂P, Zr₂Co, HfCo₂, FeGe, FeSi and Cr₃Si lay about 0.1 to 0.2 eV per atom above measured ones, but those of Pt's alloys with Cr or Fe (CrPt₃, FePt, FePt₃ and Fe₃Pt) lay about as far below.", "r²SCAN can give a metal moments that are too large, or that the real one lacks, and can choose the wrong order."], "caution": "Some of these results are doubtful; see the notes after them.", "structure": {"cell": {"a": 8.331, "b": 5.044, "c": 8.803}, "sites": [["Co", "2a", 0, 0, 0], ["Cu", "2b", 0.5, 0, 0.1661], ["Cu", "2b", 0.5, 0, 0.6652], ["Cu", "4c", 0.2512, 0, 0.8317], ["Cu", "4c", 0.2502, 0, 0.3311], ["Cu", "4d", 0, 0.2501, 0.2485], ["Cu", "4e", 0.5, 0.2491, 0.4158], ["Cu", "8f", 0.2514, 0.2485, 0.0815], ["Al", "2a", 0, 0, 0.499]], "relaxed_in": "r²SCAN", "before_relaxation": {"source": "a guess, made by putting other elements into a known structure and scaling its cell", "space_group": "Amm2", "cell": {"a": 8.409, "b": 5.08, "c": 8.953}, "sites": [["Co", "2a", 0, 0, 0], ["Cu", "2b", 0.5, 0, 0.1722], ["Cu", "2b", 0.5, 0, 0.6715], ["Cu", "4c", 0.2501, 0, 0.8369], ["Cu", "4c", 0.2509, 0, 0.3353], ["Cu", "4d", 0, 0.25, 0.2502], ["Cu", "4e", 0.5, 0.2492, 0.4219], ["Cu", "8f", 0.2509, 0.2475, 0.0863], ["Al", "2a", 0, 0, 0.5008]]}}, "values": {"formation_energy_eV_per_atom": -0.014, "energy_above_hull_meV_per_atom": 53, "cohesive_energy_eV_per_atom": 3.94, "band_gap_eV": 0.0, "states_at_fermi_level_per_eV_per_atom": 0.32, "unenhanced_sommerfeld_coefficient_mJ_per_K2_per_mol_of_atoms": 0.75, "density_g_per_cm3": 8.76, "volume_Å3_per_atom": 11.56, "magnetic_order": "antiferromagnetic", "kind_of_order_is_decided_in_this_method": false, "net_moment_μB_per_formula_unit": 0.0, "dimensions_of_bonding": 3, "is_polar": true, "nearest_neighbours_Å": {"Cu–Cu": 2.51, "Co–Al": 2.52}, "neighbours": {"Co": "2 Al at 2.52 Å and 10 Cu at 2.53 to 2.56 Å [anticuboctahedron]", "Cu1, Cu2 and Cu6": "12 Cu at 2.51 to 2.54 Å [anticuboctahedron]", "Cu3": "11 Cu at 2.52 to 2.55 Å and 1 Co at 2.56 Å [cuboctahedron]", "Cu4": "11 Cu (2 at 2.52, 2 at 2.53 and 7 at 2.54 Å) and 1 Al at 2.56 Å [cuboctahedron]", "Cu5": "8 Cu at 2.52 to 2.56 Å, 2 Co at 2.53 and 2.55 Å and 2 Al at 2.53 and 2.54 Å [anticuboctahedron]", "Cu7": "10 Cu at 2.51 to 2.56 Å, 1 Co at 2.54 Å and 1 Al at 2.55 Å [cuboctahedron]", "Al": "2 Co at 2.52 Å and 10 Cu at 2.53 to 2.56 Å [anticuboctahedron]"}, "lowest_mixture_of_other_formulas": [{"formula": "Cu", "share_of_atoms": 0.875}, {"formula": "CoAl", "space_group": "Pm-3m", "share_of_atoms": 0.125, "formation_energy_eV_per_atom": -0.537, "structure_is_from": "the Materials Project"}], "energy_above_that_mixture_meV_per_atom": 53}, "notes_on_the_results": {"notes": ["The magnetic order is undecided, since the lowest states are too close to rank with confidence."]}, "run_times": {"relaxation_and_ground_state": ["The learned potential PET-OMat, first guess at the structure, which DFT may not use (16 atoms): 5 s on 4 vCPUs (AMD EPYC).", "r²SCAN single point, 2 runs (16 atoms): 34 s (180 k-points, light settings) and 42 s (48 k-points, spin-polarised) on 4 vCPUs (Intel Xeon).", "r²SCAN single point, 10 runs (spin-polarised): from 23 s (16 atoms, 192 k-points, light settings) to 7.4 min (32 atoms, 600 k-points) on 16 vCPUs (Intel Xeon), summing to 21 min.", "r²SCAN relaxation, 3 runs (spin-polarised): from 2.1 min (16 atoms, 240 k-points, 5 steps) to 14 min (32 atoms, 600 k-points, 4 steps) on 16 vCPUs (Intel Xeon), summing to 20 min.", "r²SCAN single point (32 atoms, 400 k-points, spin-polarised): 36 min on 32 vCPUs (Intel Xeon).", "r²SCAN relaxation (32 atoms, 400 k-points, spin-polarised, 4 steps): 79 min on 32 vCPUs (Intel Xeon).", "r²SCAN single point with band energies, 2 runs (32 atoms, 600 k-points, bands at 99 k-points, spin-polarised): 8.3 to 12 min each on 16 vCPUs (Intel Xeon).", "Together these used 78 vCPU-hours."]}}